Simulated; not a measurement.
{"title": "The residual resistivity of TaC (rock salt) with N on sites of C, 5.8 for each 100 of all its sites, which is 12% of its C sites", "composition, at.%": {"Ta": 50.0, "C": 44.2, "N": 5.8}, "the perfect crystal": "TaC (rock salt), Fm-3m (225)", "series": ["The residual resistivity of TaC (rock salt) with N on sites of C", "The residual resistivity of TaC (rock salt) with defects, about 6 for each 100 of all the crystal's sites", "The residual resistivity of carbides with N on sites of C, about 6 for each 100 of all the crystal's sites"], "method": "The Kubo–Greenwood formula, summed by our own script on the levels and velocities of plane-wave PAW DFT in VASP 6.6.1, in r²SCAN, PBEsol and LDA, all on structures that PBEsol relaxed at 520 eV on 2×2×2 k-points. Each method has one self-consistent run on each cell, on 8 other inequivalent k-points, at 400 eV, with a Gaussian smearing of 0.1 eV and the PBE PAW datasets C, N and Ta. The runs have no spin, and no moments were tried. A periodic cell conducts perfectly by itself, so each one's conductivity, as a mean over directions, was summed with an added scattering rate η of 0.1 to 0.5 eV (a Lorentzian's half width), and fitted to 1/(ρ + aη) + cη. The result is the cells' mean ρ, and the extrapolation is our own. The atoms are at rest, so it leaves out phonons, as well as grain boundaries, surfaces, spin–orbit coupling and localisation beyond the cell.", "structures found by": "Three supercells of different shapes each had 104 Ta and 104 C sites. In each, 12 random C atoms were replaced by N. Each cell was shaken and relaxed on the learned potential PET-MAD, and PBEsol then relaxed its atoms and its cell. The disorder is frozen in, and wasn't annealed. We didn't calculate whether the crystal would hold so much, or would hold it in this form, so a real film may instead have other defects, clusters or a second phase.", "our tests": "We compared about 680 of our results with about 3 defects for each 100 sites, in PBEsol, with the dilute limit by another method and program, which they needn't match exactly. In hosts with ample carriers, about 530 defects with no spin gave a median of 0.99 times that limit, with four fifths between 0.78 and 1.22 times, and all between 0.3 and 2.5. Another 70 weak scatterers, whose limit is under 5 µΩ·cm, gave 0.8 to 2.3 times, and 34 that were run with spin 0.2 to 1.9. In semimetals and other hosts with few carriers, 46 gave 0.1 to 3.3 times. That leaves out the cases that we call unresolved and ten whose guests lay in another place, and no larger amount was compared. The functionals share these errors, so their spread is no bound on them.", "lab check": "This method narrowly passed its lab check on crystals. r²SCAN (or PBEsol, for three with moments) was off by a factor of 1.32 on average, where our limit for passing is 1.35, against the measured residual resistivities of 21 crystals with 2 to 26% of vacancies or solutes. It gave 0.6 to 1.3 times the measured value, but 3.5 times for one nitride whose perfect crystal is unstable. It put in the right order all ten pairs that differ only in amount, and whose measured values differ by over 20%. None had interstitials or exchanged atoms, and none was of NiAl, TiN, Ru, Mo, Rh or Ir.", "results": {"r²SCAN": {"the residual resistivity, in µΩ·cm": 13.2, "the same from each cell alone, µΩ·cm": [10.5, 14.4, 14.6], "the same from η of 0.2 to 0.6 eV, µΩ·cm": 15.5, "the same for the perfect crystal, which should give zero, µΩ·cm": 0.1, "states at the Fermi level, per eV and atom": 0.3, "the perfect crystal's states there": 0.31}, "PBEsol": {"the residual resistivity, in µΩ·cm": 12.5, "the same from each cell alone, µΩ·cm": [10, 13.7, 13.9], "the same from η of 0.2 to 0.6 eV, µΩ·cm": 14.7, "the same for the perfect crystal, which should give zero, µΩ·cm": 0.1, "states at the Fermi level, per eV and atom": 0.31, "the perfect crystal's states there": 0.32}, "LDA": {"the residual resistivity, in µΩ·cm": 12.6, "the same from each cell alone, µΩ·cm": [10, 13.8, 14.1], "the same from η of 0.2 to 0.6 eV, µΩ·cm": 14.8, "the same for the perfect crystal, which should give zero, µΩ·cm": 0.1, "states at the Fermi level, per eV and atom": 0.32, "the perfect crystal's states there": 0.32}}, "the methods' range, as % of their mean": 5, "the resistivity over the number of defects for each 100 of all the sites, µΩ·cm": {"r²SCAN": 2.3, "PBEsol": 2.2, "LDA": 2.2}, "each element's rough share of the states at the Fermi level within the atoms' spheres, in r²SCAN, %": {"Ta": 86, "C": 12, "N": 2}, "the relaxed cells, in PBEsol": {"density, g/cm³": 14.7, "the perfect crystal's density, g/cm³": 14.6, "swelling over the perfect crystal with as many sites, % by volume (unsure by 0.5 points or more)": -0.4, "the largest principal strain of any cell against the perfect crystal, at equal volumes, % (unsure by up to 2 points)": 0.1, "rms move of the atoms from their sites, Å": 0.03, "shortest and typical distance from an atom of the first element to the nearest of the second, Å": {"N–N": [3.01, 3.1], "N–C": [3.06, 3.11], "N–Ta": [2.18, 2.22], "C–C": [3.11, 3.12], "C–Ta": [2.14, 2.19], "Ta–Ta": [3.02, 3.08]}}, "the first cell": {"vectors, Å": [[6.661, -8.874, 6.663], [-11.081, -6.645, -0.007], [4.433, -6.658, -11.101]], "atoms, Å": [["C", -2.2, -17.75, -4.45], ["C", -2.21, -8.87, -8.89], ["C", 8.88, -13.31, -2.21], ["C", 0.02, -17.75, -2.22], ["C", 2.22, -11.09, -6.66], ["C", 4.43, -8.88, -6.66], ["C", -4.43, -13.31, -6.67], ["C", 0.0, -15.53, -4.45], ["C", 2.23, -13.31, -4.45], ["C", 4.44, -11.09, -4.44], ["C", -4.42, -15.52, -4.45], ["C", 2.23, -15.52, -2.21], ["C", 4.45, -13.31, -2.22], ["C", 6.65, -11.1, -2.22], ["C", -2.21, -15.52, -2.22], ["C", -4.44, -8.88, -6.67], ["C", 4.45, -15.53, -0.01], ["C", 6.66, -13.31, 0.0], ["C", -2.21, -17.74, -0.01], ["C", -2.21, -11.09, -6.66], ["C", 0.01, -8.87, -6.66], ["C", 2.22, -6.65, -6.67], ["C", -2.21, -13.31, -4.45], ["C", 0.0, -11.1, -4.44], ["C", 2.22, -8.87, -4.44], ["C", 4.43, -6.66, -4.44], ["C", -4.44, -11.08, -4.46], ["C", 0.0, -13.29, -2.22], ["C", 2.21, -11.09, -2.21], ["C", 4.43, -8.87, -2.21], ["C", -4.44, -13.31, -2.22], ["C", 0.01, -15.51, 0.0], ["C", 2.23, -13.29, 0.0], ["C", 4.44, -11.09, 0.0], ["C", -4.43, -15.52, 0.0], ["C", -4.42, -6.65, -4.44], ["C", 4.44, -13.3, 2.23], ["C", 6.65, -11.09, 2.23], ["C", -2.21, -15.52, 2.21], ["C", -2.22, -8.86, -4.44], ["C", 0.0, -6.65, -4.44], ["C", 2.23, -4.44, -4.45], ["C", -6.64, -8.87, -4.45], ["C", -2.21, -11.08, -2.22], ["C", 0.01, -8.86, -2.22], ["C", -6.66, -11.09, -2.23], ["C", -2.21, -13.29, 0.0], ["C", 2.2, -8.87, 0.01], ["C", 4.42, -6.65, -0.01], ["C", -4.43, -11.09, 0.0], ["C", 0.01, -13.29, 2.21], ["C", 2.22, -11.08, 2.22], ["C", 4.44, -8.88, 2.23], ["C", -4.43, -13.3, 2.23], ["C", -6.63, -6.65, -2.22], ["C", 2.24, -13.31, 4.44], ["C", -4.42, -15.52, 4.44], ["C", -4.43, -8.85, -2.22], ["C", 0.0, -4.44, -2.22], ["C", -8.86, -8.86, -2.23], ["C", -2.2, -8.86, 0.0], ["C", 2.22, -4.45, 0.0], ["C", -6.63, -8.86, -0.01], ["C", -2.19, -11.08, 2.21], ["C", 2.21, -6.66, 2.23], ["C", -6.64, -11.08, 2.22], ["C", -2.21, -13.31, 4.44], ["C", 0.01, -11.08, 4.44], ["C", 2.22, -8.88, 4.44], ["C", 0.01, -17.75, -6.65], ["C", -6.64, -4.44, -0.01], ["C", 6.67, -17.74, -4.45], ["C", 8.89, -15.53, -4.44], ["C", -2.22, -4.44, -0.01], ["C", -0.01, -2.23, -0.01], ["C", -8.86, -6.64, 0.0], ["C", -4.43, -8.86, 2.22], ["C", -2.2, -6.66, 2.23], ["C", 0.01, -4.44, 2.22], ["C", -4.41, -15.53, -8.88], ["C", 2.24, -15.53, -6.67], ["C", 4.44, -13.31, -6.67], ["C", 6.67, -11.09, -6.66], ["C", 2.22, -17.75, -4.44], ["C", 4.45, -15.53, -4.43], ["C", 6.66, -13.32, -4.45], ["C", -2.21, -13.31, -8.88], ["C", 0.0, -11.09, -8.88], ["C", 2.21, -8.87, -8.88], ["C", 4.44, -6.66, -8.88], ["C", -4.44, -11.09, -8.88], ["C", 0.0, -13.32, -6.66], ["N", 6.66, -15.53, -2.21], ["N", -6.64, -11.07, -6.68], ["N", 2.2, -6.66, -2.21], ["N", 0.0, -11.08, 0.0], ["N", 4.46, -11.07, 4.45], ["N", -2.21, -6.63, -2.2], ["N", 0.0, -6.65, -0.02], ["N", 0.0, -8.88, 2.2], ["N", 4.46, -6.67, 4.46], ["N", 0.01, -19.96, -4.45], ["N", -4.41, -6.64, -0.02], ["N", -2.21, -15.56, -6.66], ["Ta", 6.63, -13.32, -6.68], ["Ta", 2.27, -19.96, -4.43], ["Ta", 4.46, -17.75, -4.45], ["Ta", 6.68, -15.54, -4.48], ["Ta", 8.83, -13.32, -4.37], ["Ta", 0.01, -13.29, -8.85], ["Ta", 2.22, -11.11, -8.9], ["Ta", 4.44, -8.89, -8.88], ["Ta", -2.19, -17.78, -6.66], ["Ta", 0.05, -15.54, -6.67], ["Ta", 2.23, -13.31, -6.68], ["Ta", 4.45, -11.09, -6.66], ["Ta", 0.0, -17.69, -4.44], ["Ta", 2.22, -15.53, -4.44], ["Ta", 4.46, -13.31, -4.44], ["Ta", 6.67, -11.1, -4.45], ["Ta", 0.0, -19.96, -2.24], ["Ta", 2.23, -17.76, -2.22], ["Ta", 4.4, -15.53, -2.23], ["Ta", 6.68, -13.27, -2.23], ["Ta", -4.45, -13.3, -8.88], ["Ta", -2.21, -11.1, -8.88], ["Ta", -0.01, -8.92, -8.89], ["Ta", 2.26, -6.64, -8.88], ["Ta", -4.47, -15.51, -6.66], ["Ta", -2.22, -13.28, -6.67], ["Ta", -0.01, -11.09, -6.65], ["Ta", 2.23, -8.87, -6.68], ["Ta", 4.45, -6.69, -6.65], ["Ta", -2.21, -15.53, -4.39], ["Ta", 0.01, -13.34, -4.45], ["Ta", 2.22, -11.09, -4.43], ["Ta", 4.44, -8.86, -4.43], ["Ta", -2.19, -17.75, -2.24], ["Ta", 0.03, -15.53, -2.23], ["Ta", 2.22, -13.28, -2.22], ["Ta", 4.43, -11.09, -2.21], ["Ta", 0.01, -17.67, -0.01], ["Ta", 2.22, -15.52, 0.02], ["Ta", 4.45, -13.32, 0.0], ["Ta", 6.65, -11.09, 0.01], ["Ta", -4.39, -11.1, -6.67], ["Ta", -2.21, -8.88, -6.67], ["Ta", 0.0, -6.65, -6.6], ["Ta", 2.17, -4.44, -6.68], ["Ta", -4.43, -13.3, -4.46], ["Ta", -2.22, -11.09, -4.44], ["Ta", 0.0, -8.86, -4.41], ["Ta", 2.22, -6.65, -4.48], ["Ta", -4.43, -15.54, -2.24], ["Ta", -2.23, -13.28, -2.23], ["Ta", 0.01, -11.07, -2.26], ["Ta", 2.21, -8.92, -2.21], ["Ta", 4.48, -6.66, -2.23], ["Ta", -2.2, -15.52, -0.02], ["Ta", 0.01, -13.36, -0.01], ["Ta", 2.25, -11.07, 0.01], ["Ta", 4.42, -8.87, 0.0], ["Ta", -2.19, -17.75, 2.21], ["Ta", 0.01, -15.49, 2.22], ["Ta", 2.23, -13.3, 2.23], ["Ta", 4.42, -11.09, 2.18], ["Ta", -6.65, -11.1, -4.41], ["Ta", -4.43, -8.87, -4.45], ["Ta", -2.21, -6.64, -4.48], ["Ta", 0.0, -4.43, -4.43], ["Ta", -4.43, -11.07, -2.24], ["Ta", -2.2, -8.9, -2.21], ["Ta", -0.01, -6.65, -2.3], ["Ta", 2.2, -4.39, -2.23], ["Ta", -4.44, -13.29, 0.02], ["Ta", -2.25, -11.06, 0.0], ["Ta", -0.01, -8.85, -0.07], ["Ta", 2.24, -6.68, 0.06], ["Ta", -4.44, -15.52, 2.23], ["Ta", -2.2, -13.3, 2.21], ["Ta", 0.02, -11.13, 2.26], ["Ta", 2.27, -8.87, 2.23], ["Ta", 4.42, -6.66, 2.18], ["Ta", -2.19, -15.54, 4.43], ["Ta", 0.01, -13.3, 4.43], ["Ta", 2.2, -11.09, 4.43], ["Ta", 4.43, -8.85, 4.45], ["Ta", -6.66, -8.87, -2.22], ["Ta", -4.46, -6.64, -2.28], ["Ta", -2.21, -4.42, -2.22], ["Ta", 0.05, -2.23, -2.23], ["Ta", -6.64, -11.08, -0.02], ["Ta", -4.4, -8.9, 0.0], ["Ta", -2.2, -6.67, 0.07], ["Ta", -0.01, -4.39, -0.01], ["Ta", -4.43, -11.09, 2.23], ["Ta", -2.26, -8.87, 2.2], ["Ta", 0.01, -6.61, 2.24], ["Ta", 2.23, -4.44, 2.22], ["Ta", -4.37, -13.29, 4.4], ["Ta", -2.21, -11.08, 4.44], ["Ta", 0.0, -8.87, 4.49], ["Ta", -8.86, -8.86, 0.0], ["Ta", -6.68, -6.65, 0.01], ["Ta", -4.43, -4.39, -0.01], ["Ta", -2.23, -2.21, 0.06], ["Ta", 0.01, -0.06, 0.0], ["Ta", -6.62, -8.87, 2.17]]}, "run_times": ["relaxations with the learned potential PET-MAD, and not DFT, 4 runs (208 atoms): 21 to 42 s each on 4 vCPUs (AMD EPYC, Intel Xeon).", "PBEsol relaxation, in VASP, 4 runs (208 atoms): 468 to 3,382 s each on 32 vCPUs (AMD EPYC, Intel Xeon).", "r²SCAN single point with optical matrix elements, in VASP, 6 runs (208 atoms): 1,004 to 1,928 s each on 32 vCPUs (AMD EPYC, Intel Xeon).", "PBEsol single point with optical matrix elements, in VASP, 6 runs (208 atoms): 798 to 1,457 s each on 32 vCPUs (AMD EPYC).", "LDA single point with optical matrix elements, in VASP, 6 runs (208 atoms): 655 to 1,552 s each on 32 vCPUs (AMD EPYC)."]}